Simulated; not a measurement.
{"material": "amorphous SiO₂/largely crystalline HfO₂ with an oxide layer of 75% Ba and 25% V", "family": "dipole layers between amorphous silica and largely crystalline hafnia", "design": {"dopant": "V", "codopant": "Ba", "share": 75}, "added_cations_1e14_per_cm2": {"Ba": 5.44, "V": 1.81}, "method": "Learned potentials made this structure. NEP89 quenched the two films, and PET-MAD relaxed them, and then, with every mass set to 25 u, melted the middle of the stack at 5000 K, held it at 3200 K for 4.5 ps, cooled it to 1400 K in 9 ps and then to 100 K, and relaxed it. r²SCAN at 500 eV (PAW, Γ point, dipole correction) then relaxed it for up to 12 steps, towards 0.12 eV/Å. Atoms tagged 0 stayed where the potentials put them, and those tagged 2 moved as one body. The undoped stacks' and crystalline oxides' values were calculated beforehand in the DFT code, with the same PAW files. A threshold shift is the vacuum step of a blank, which is the same stack with a layer of HfO₂, less this stack's.", "check_against_measurements": "This method missed its check: for six elements, differences between mean shifts were 0.32 V off, where 0.25 was allowed and predicting no change gives 0.44. That supports a large change's direction, and not its size. The other quantities are unchecked. No measured shift was compared for Ba. No measured shift was compared for V.", "limits": "There is no silicon channel, gate metal or fixed charge, and the layer was put at the interface by hand. The potentials have no explicit long-range electrostatics. PET-MAD's energies favour large dipoles more than r²SCAN's do, so it probably exaggerates differences between layers. The slab's free faces can set its gap. The melt's height is fixed by an assumed volume for each oxide, which the added thickness mostly repeats.", "note": "This is one small glass. Its step scatters from glass to glass by 0.6 to 1.2 V, depending on the layer, so only the mean of many is a prediction. A state's shares are as the DFT code divides it among the atoms, and another division would give other shares.", "zero_of_the_shifts": "The blank only adds HfO₂ to HfO₂, which should shift nothing, yet its vacuum step lies 0.26 ± 0.05 V from that of the stack with no layer, for an unknown cause. So the zero of these shifts is unsure by about that much, and those from the blank were mostly more negative than the measured ones.", "threshold_shift_of_all_cells_V": {"mean": -1.229, "standard_error": 0.091, "cells": 128, "mean_from_the_stack_with_no_layer": -0.965}, "r2SCAN": {"vacuum_step_hafnia_less_silica_eV": 0.299, "slab_gap_eV": 2.514, "highest_filled_state_shares": {"O": 0.96, "Si": 0.0, "Hf": 0.04, "Ba": 0.0, "V": 0.0}, "lowest_empty_state_shares": {"O": 0.28, "Si": 0.01, "Hf": 0.02, "Ba": 0.0, "V": 0.68}, "threshold_shift_V": -1.713, "largest_force_left_eV_per_angstrom": 0.137, "dopants": {"Ba": {"effective_coordination_number": 5.87, "oxygen_bond_angstrom": 2.74, "share_of_its_oxygens_on_Si": 0.47, "share_of_its_oxygens_on_Hf": 0.59}, "V": {"effective_coordination_number": 3.71, "oxygen_bond_angstrom": 1.7, "share_of_its_oxygens_on_Si": 0.38, "share_of_its_oxygens_on_Hf": 0.25}}, "Si_O_Si_bridges": 42, "oxygens_on_one_Si": 12, "O_O_bonds": 0}, "structure_from_the_learned_potentials": {"cell_angstrom": [10.5, 10.5, 30.0], "elements": "O O O O O Si Si O Si Si Si O Si Si O O O Si O Si Si O O Si Si Si O O O O O Si O O O O O O O O Si O O O Si O O O O O O O O Si O O O Si Si O Si Si Si O Si O Si O O O O O Hf O O O Hf O Hf O O O O O O O Hf O O O Hf Hf O O O O Hf O O O O O O Hf Hf O Hf O Hf O O Hf O O Hf Hf O O Hf O Hf O Hf O Hf O Hf O O Hf O Hf O O Hf O O O O O O O Hf Hf Ba O O O O Ba Ba O O O O O Ba O O V V Ba Ba", "tags": "1010110000001111001011010011000100110011101000010101110010110100101101102112222212121122122122212121111111122221112221122112111222121212212112111111111111111111111", "positions_angstrom": [[8.454, 7.543, 11.315], [6.463, 9.793, 5.344], [5.759, 8.348, 11.88], [7.145, 3.904, 5.724], [8.261, 5.386, 12.721], [9.335, 0.967, 9.089], [5.062, 9.721, 6.182], [4.737, 3.018, 6.268], [2.286, 0.317, 6.261], [1.471, 7.931, 7.53], [6.609, 5.971, 8.617], [3.157, 4.156, 7.998], [1.86, 5.949, 11.932], [9.157, 5.979, 11.591], [1.254, 8.292, 9.131], [5.035, 5.82, 13.521], [5.326, 6.929, 8.242], [5.747, 4.28, 6.459], [2.646, 7.367, 11.87], [3.699, 2.698, 7.457], [1.205, 9.697, 9.958], [4.276, 3.582, 14.658], [3.79, 0.089, 5.625], [9.515, 2.423, 14.35], [8.681, 3.822, 6.292], [6.807, 9.943, 8.611], [10.168, 10.323, 9.913], [2.711, 1.164, 16.373], [4.597, 8.189, 6.072], [6.177, 4.528, 8.01], [0.676, 4.201, 8.636], [3.535, 1.306, 9.811], [8.748, 3.639, 7.912], [8.982, 10.395, 5.404], [0.246, 6.221, 11.934], [9.098, 6.293, 16.545], [1.889, 9.407, 6.973], [8.011, 6.479, 7.896], [6.598, 6.215, 10.225], [7.708, 0.716, 9.157], [2.167, 4.05, 9.355], [4.516, 2.015, 8.676], [8.859, 3.678, 15.134], [9.978, 0.842, 7.621], [9.97, 1.032, 6.005], [5.452, 10.163, 7.721], [8.366, 7.775, 5.582], [2.551, 2.618, 10.122], [2.732, 6.909, 7.278], [1.331, 9.561, 11.568], [0.962, 0.732, 5.397], [3.782, 0.264, 18.584], [4.593, 0.527, 10.816], [2.3, 8.767, 12.64], [9.45, 2.54, 5.645], [2.49, 1.681, 7.135], [3.737, 9.573, 12.8], [7.912, 9.303, 5.922], [5.123, 9.98, 12.012], [6.736, 8.912, 9.802], [9.066, 6.73, 6.636], [6.871, 7.702, 10.866], [4.341, 6.862, 6.933], [4.889, 5.607, 6.028], [2.936, 10.25, 17.224], [9.337, 5.275, 5.954], [9.684, 3.863, 9.213], [0.143, 1.956, 17.194], [0.046, 7.358, 6.966], [2.276, 5.138, 10.558], [9.179, 5.02, 10.219], [7.828, 9.237, 7.556], [9.632, 9.351, 23.116], [4.352, 5.824, 21.066], [3.907, 6.141, 15.946], [0.244, 0.601, 22.837], [6.963, 7.6, 24.207], [5.812, 2.35, 24.647], [4.372, 2.349, 23.127], [3.004, 9.342, 24.589], [9.62, 9.503, 20.94], [0.559, 5.851, 24.652], [4.446, 4.514, 18.728], [5.812, 5.854, 24.647], [6.391, 7.833, 17.041], [3.88, 2.375, 20.839], [6.964, 4.101, 24.212], [3.002, 5.845, 24.6], [7.814, 2.546, 17.532], [0.245, 4.099, 22.84], [9.629, 2.351, 23.119], [3.398, 7.623, 20.49], [2.966, 0.599, 22.642], [5.492, 4.099, 22.831], [3.003, 2.341, 24.606], [9.179, 9.228, 16.986], [9.63, 5.851, 23.115], [6.318, 0.677, 19.6], [0.56, 2.348, 24.656], [9.009, 1.011, 15.056], [4.33, 9.433, 20.997], [1.531, 9.539, 17.534], [7.452, 8.951, 19.281], [8.228, 4.479, 16.878], [8.28, 7.641, 17.824], [1.243, 0.962, 19.735], [10.357, 2.416, 19.264], [5.493, 7.597, 22.821], [4.375, 5.847, 23.126], [2.969, 7.587, 22.641], [8.251, 2.354, 24.584], [0.17, 5.65, 19.586], [9.038, 2.283, 12.842], [9.62, 4.263, 18.531], [1.712, 7.596, 24.226], [1.71, 4.096, 24.232], [8.22, 4.101, 22.628], [1.279, 3.747, 19.9], [5.685, 9.527, 18.389], [8.219, 0.605, 22.627], [6.96, 0.601, 24.21], [2.12, 6.152, 19.856], [3.044, 0.492, 20.511], [8.251, 9.351, 24.577], [5.344, 6.057, 17.629], [1.552, 8.626, 14.013], [8.434, 0.658, 16.933], [2.967, 4.088, 22.648], [0.561, 9.348, 24.654], [4.376, 9.347, 23.118], [9.088, 2.188, 20.804], [1.712, 0.597, 24.228], [7.23, 5.836, 18.492], [0.248, 7.601, 22.832], [8.038, 0.254, 20.471], [5.812, 9.351, 24.64], [8.252, 5.854, 24.579], [1.933, 9.054, 20.266], [8.222, 7.598, 22.625], [9.516, 5.713, 21.038], [10.24, 7.499, 18.81], [5.49, 0.601, 22.825], [3.211, 4.29, 20.336], [0.264, 9.471, 19.242], [0.997, 7.323, 15.998], [0.669, 2.453, 14.541], [2.32, 5.28, 13.364], [4.577, 7.673, 18.863], [6.305, 4.744, 16.355], [5.438, 8.333, 14.733], [6.716, 3.651, 13.22], [4.083, 9.354, 16.587], [9.306, 0.548, 18.859], [6.269, 0.145, 12.877], [6.547, 0.079, 16.866], [9.651, 2.36, 9.857], [5.101, 2.447, 17.105], [2.422, 0.154, 9.453], [1.965, 3.831, 16.58], [1.409, 2.383, 16.135], [3.83, 5.166, 14.435], [8.977, 10.291, 12.571], [7.152, 4.19, 20.425]]}, "structure_after_r2SCAN": {"cell_angstrom": [10.5, 10.5, 30.0], "elements": "O O O O O Si Si O Si Si Si O Si Si O O O Si O Si Si O O Si Si Si O O O O O Si O O O O O O O O Si O O O Si O O O O O O O O Si O O O Si Si O Si Si Si O Si O Si O O O O O Hf O O O Hf O Hf O O O O O O O Hf O O O Hf Hf O O O O Hf O O O O O O Hf Hf O Hf O Hf O O Hf O O Hf Hf O O Hf O Hf O Hf O Hf O Hf O O Hf O Hf O O Hf O O O O O O O Hf Hf Ba O O O O Ba Ba O O O O O Ba O O V V Ba Ba", "tags": "1010110000001111001011010011000100110011101000010101110010110100101101102112222212121122122122212121111111122221112221122112111222121212212112111111111111111111111", "positions_angstrom": [[8.339, 7.388, 11.423], [6.463, 9.793, 5.344], [5.721, 8.395, 11.872], [7.145, 3.904, 5.724], [8.287, 5.103, 12.743], [9.346, 0.937, 9.114], [5.062, 9.721, 6.182], [4.737, 3.018, 6.268], [2.286, 0.317, 6.261], [1.471, 7.931, 7.53], [6.609, 5.971, 8.617], [3.157, 4.156, 7.998], [1.79, 5.839, 11.922], [9.088, 5.822, 11.624], [1.278, 8.27, 9.121], [4.992, 5.328, 13.334], [5.326, 6.929, 8.242], [5.747, 4.28, 6.459], [2.628, 7.226, 11.972], [3.699, 2.698, 7.457], [1.239, 9.689, 9.914], [4.14, 2.972, 14.149], [3.79, 0.089, 5.625], [9.435, 1.642, 14.209], [8.681, 3.822, 6.292], [6.807, 9.943, 8.611], [10.197, 10.276, 9.892], [2.621, 0.104, 16.058], [4.597, 8.189, 6.072], [6.177, 4.528, 8.01], [0.676, 4.201, 8.636], [3.528, 1.303, 9.827], [8.748, 3.639, 7.912], [8.982, 10.395, 5.404], [0.178, 6.18, 11.924], [9.121, 5.264, 16.438], [1.889, 9.407, 6.973], [8.011, 6.479, 7.896], [6.543, 6.207, 10.218], [7.712, 0.713, 9.141], [2.161, 4.037, 9.34], [4.516, 2.015, 8.676], [8.743, 2.892, 14.932], [9.978, 0.842, 7.621], [9.97, 1.032, 6.005], [5.452, 10.163, 7.721], [8.366, 7.775, 5.582], [2.554, 2.619, 10.115], [2.732, 6.909, 7.278], [1.42, 9.478, 11.498], [0.962, 0.732, 5.397], [3.681, -0.747, 18.321], [4.494, 0.506, 10.897], [2.238, 8.649, 12.665], [9.45, 2.54, 5.645], [2.49, 1.681, 7.135], [3.644, 9.445, 12.907], [7.912, 9.303, 5.922], [5.007, 9.99, 12.161], [6.783, 8.877, 9.781], [9.066, 6.73, 6.636], [6.805, 7.691, 10.87], [4.341, 6.862, 6.933], [4.889, 5.607, 6.028], [2.816, 9.234, 16.981], [9.337, 5.275, 5.954], [9.692, 3.832, 9.203], [0.13, 1.01, 17.028], [0.046, 7.358, 6.966], [2.241, 5.14, 10.514], [9.141, 4.978, 10.191], [7.828, 9.237, 7.556], [9.564, 8.304, 22.893], [4.285, 4.779, 20.836], [3.82, 5.257, 15.781], [0.177, -0.446, 22.614], [6.896, 6.554, 23.984], [5.744, 1.304, 24.423], [4.305, 1.302, 22.904], [2.936, 8.296, 24.366], [9.527, 8.48, 20.738], [0.492, 4.804, 24.429], [4.389, 3.501, 18.48], [5.745, 4.807, 24.423], [6.28, 6.856, 16.825], [3.818, 1.358, 20.61], [6.896, 3.055, 23.989], [2.935, 4.799, 24.377], [7.66, 1.557, 17.266], [0.178, 3.052, 22.617], [9.561, 1.304, 22.896], [3.344, 6.574, 20.291], [2.899, -0.448, 22.418], [5.425, 3.052, 22.608], [2.936, 1.294, 24.382], [8.871, 8.185, 16.414], [9.563, 4.804, 22.892], [6.233, -0.354, 19.416], [0.492, 1.301, 24.433], [8.93, 0.234, 14.935], [4.3, 8.398, 20.752], [1.381, 8.599, 17.341], [7.398, 7.961, 19.017], [8.103, 3.517, 16.744], [8.188, 6.678, 17.559], [1.19, -0.046, 19.597], [10.317, 1.399, 19.072], [5.426, 6.55, 22.598], [4.307, 4.8, 22.903], [2.902, 6.54, 22.418], [8.183, 1.308, 24.361], [0.088, 4.67, 19.281], [9.029, 1.501, 12.683], [9.477, 3.206, 18.375], [1.644, 6.549, 24.003], [1.643, 3.049, 24.009], [8.152, 3.054, 22.404], [1.214, 2.762, 19.618], [5.584, 8.516, 18.218], [8.152, -0.442, 22.404], [6.893, -0.445, 23.987], [2.042, 5.148, 19.62], [3.026, -0.52, 20.299], [8.183, 8.305, 24.354], [5.232, 5.086, 17.388], [1.235, 8.491, 13.874], [8.273, -0.332, 16.73], [2.9, 3.042, 22.425], [0.493, 8.302, 24.43], [4.309, 8.3, 22.895], [9.003, 1.133, 20.564], [1.645, -0.45, 24.005], [7.14, 4.855, 18.24], [0.18, 6.555, 22.609], [7.972, -0.756, 20.251], [5.745, 8.304, 24.417], [8.184, 4.808, 24.356], [1.901, 8.039, 20.12], [8.154, 6.552, 22.402], [9.52, 4.703, 20.784], [10.147, 6.588, 18.555], [5.423, -0.446, 22.602], [3.145, 3.267, 20.08], [0.256, 8.476, 19.15], [0.728, 6.644, 15.642], [0.588, 1.653, 14.405], [2.176, 5.007, 13.27], [4.508, 6.662, 18.656], [6.204, 3.788, 16.088], [5.571, 7.765, 14.595], [6.753, 3.083, 13.058], [3.873, 8.257, 16.32], [9.244, -0.507, 18.582], [6.035, 0.204, 13.099], [6.361, -0.9, 16.645], [9.684, 2.34, 9.844], [4.96, 1.513, 16.635], [2.425, 0.165, 9.395], [2.119, 2.733, 16.463], [1.384, 1.396, 15.953], [3.769, 4.581, 14.163], [9.447, 9.502, 12.683], [7.068, 3.176, 20.196]]}, "run_times": ["melt and quench of 2 cells with the learned potential PET-MAD, 64 runs (163 atoms): 2,195 to 5,053 s each on 4 vCPUs (AMD EPYC, Intel Xeon).", "r²SCAN relaxation, 128 runs (163 atoms): 127 to 901 s each on 16 vCPUs (AMD EPYC, Intel Xeon).", "HSE06 single point, 4 runs (163 atoms): 440 to 866 s each on 16 vCPUs (AMD EPYC, Intel Xeon)."]}